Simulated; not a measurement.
{"formula": "Ba2PtGe", "space_group": "R3m", "property": "electric field gradients and quadrupole couplings", "method": {"name": "r²SCAN+rVV10", "program": "dft", "known_error": "These runs use's own PAW data, which differ from the ground state's."}, "notes": ["The gradients are for atoms at rest. Vzz is the tensor's principal value of largest size. A coupling is the size of eQVzz/h, for the isotope's tabulated quadrupole moment Q (Stone, IAEA, INDC(NDS)-0833, 2021). A site's number counts its element's sites in the structure's order.", "Spin–orbit coupling is left out, which can move the gradients at and beside Pt. In our tests it moved some heavy elements' by next to nothing, and Bi's in Bi₂Se₃ by over half.", "We haven't compared a gradient at Pt with measurement, so the known error doesn't cover it."], "caution": "Some of these results are doubtful; see the notes after them.", "values": {"sites": {"Ba1": {"Vzz_1e21_V_per_m2": -2.74, "asymmetry": 0.0, "isotope": "137Ba", "quadrupole_coupling_size_MHz": 15.6, "highest_NQR_line_MHz": 7.82}, "Ba2": {"Vzz_1e21_V_per_m2": -2.67, "asymmetry": 0.0, "isotope": "137Ba", "quadrupole_coupling_size_MHz": 15.2, "highest_NQR_line_MHz": 7.61}, "Pt": {"Vzz_1e21_V_per_m2": 31.7, "asymmetry": 0.0, "Vzz_axis": "along c"}, "Ge": {"Vzz_1e21_V_per_m2": -3.69, "asymmetry": 0.0, "isotope": "73Ge", "quadrupole_coupling_size_MHz": 17.5, "highest_NQR_line_MHz": 2.91}}}, "structure": {"cell": {"a": 4.469, "c": 26.478}, "sites": [["Ba", "3a", 0, 0, 0], ["Ba", "3a", 0, 0, 0.1579], ["Pt", "3a", 0, 0, 0.4123], ["Ge", "3a", 0, 0, 0.7456]], "relaxed_in": "r²SCAN+rVV10", "starting_structure": "a calculated one from the Alexandria database"}, "ground_state": {"method": "r²SCAN+rVV10", "program": "dft", "energy_above_hull_meV_per_atom": 87, "magnetic_order": "none"}, "notes_on_the_results": {"notes": ["By Löwdin's projections in the DFT code, Pt's d orbitals hold 9.06 electrons, and dxy + dx²−y² − (dxz + dyz)/2 − dz² is −0.12, with z along the axis of Vzz. These counts move charge from anions to cations, so they compare only between sites with like neighbours, and to about 0.03 electron. A positive imbalance makes Vzz more positive, but uneven p orbitals, which aren't counted, often outweigh it.", "The gradient at Pt is what is left of large parts that cancel.", "At Ba1, Ba2 and Ge, a coarser mesh of k-points may change the gradient by up to a quarter, or by 0.04 × 10²¹ V/m² where it is small."]}, "run_times": {"this_property": ["r²SCAN+rVV10 single point with electric field gradients (4 atoms, 8,000 k-points): 2.8 min on 4 vCPUs (Intel Xeon).", "r²SCAN+rVV10 single point with electric field gradients on a coarser k-mesh as a check (4 atoms, 2,916 k-points): 70 s on 4 vCPUs (Intel Xeon).", "r²SCAN+rVV10 single point (4 atoms, 1,350 k-points): 36 s on 4 vCPUs (AMD EPYC).", "Together these used 18 vCPU-minutes."]}}